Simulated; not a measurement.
{"formula": "Cs6AuI2Br3", "space_group": "C2/m", "property": "refractive index and optical absorption", "method": {"name": "r²SCAN+rVV10 by independent particles, moved to HSE06's gap, without excitons, local fields, phonons or spin–orbit coupling", "program": "dft", "known_error": "In our tests on 54 crystals with direct gaps over 1.2 eV, it missed the refractive index measured below the gap by 3% on average, while Abbe numbers were about a quarter too high, and absorption near the edge was often only half the measured."}, "notes": ["If p, d or f levels of Au and I form a band edge, spin–orbit coupling mixes them, which can shrink the spread between polarisations.", "The onsets share the error of HSE06's gap. In our tests on 150 semiconductors to which it gave 1 to 4 eV, HSE06 missed the measured gap by 0.3 eV on average, and was up to about 1 eV too narrow in ionic ones.", "Coordinates of k are in the reciprocal axes of the conventional cell.", "The remaining notes are on the crystal's structure and ground state.", "In our tests on compounds of Rh, Ir, Pd, Pt or Au with oxygen or a halogen, the gap in r²SCAN+rVV10 was typically 30 to 50% narrower than HSE06's, which may itself be too wide."], "caution": "Some of these results are doubtful; see the notes after them.", "values": {"refractive_index_at_long_wavelengths": 1.74, "electronic_permittivity": 3.02, "refractive_index_at_589_nm": 1.79, "birefringence_at_long_wavelengths": 0.001, "birefringence_at_589_nm": 0.002, "abbe_number": 19, "onset_of_direct_absorption_at_1_per_μm_eV": 4.08, "onset_above_band_gap_eV": 0.12, "onset_of_direct_absorption_at_10_per_μm_eV": 4.09, "direct_absorption_at_589_nm_per_μm": 0, "efficiency_of_an_ideal_solar_cell_0.5_μm_thick_by_direct_absorption_percent": 0.0}, "structure": {"cell": {"a": 22.712, "b": 5.204, "c": 10.433, "beta": 103.49}, "sites": [["Cs", "4i", 0.1627, 0, 0.5943], ["Cs", "4i", 0.1654, 0, 0.0703], ["Cs", "4i", 0.4949, 0, 0.2468], ["Au", "2a", 0, 0, 0], ["I", "4i", 0.3344, 0, 0.6676], ["Br", "2c", 0, 0, 0.5], ["Br", "4i", 0.3311, 0, 0.1645]], "relaxed_in": "r²SCAN+rVV10", "starting_structure": "a calculated one from the Alexandria database"}, "ground_state": {"method": "r²SCAN+rVV10", "program": "dft", "energy_above_hull_meV_per_atom": 59, "magnetic_order": "none"}, "notes_on_the_results": {"notes": ["Every transition is moved up by 0.30 eV, which makes the least direct gap 4.08 eV, as in HSE06. The band gap in HSE06 is 3.96 eV, and without phonons nothing is absorbed between the two.", "The transition across r²SCAN+rVV10's least direct gap, at the zone-boundary point k = (0.5, 0.5, −0.5), is allowed: its Kane energy 2|p|²/m is 1.96 eV, as a mean over polarisations.", "Some polarisation reaches 1 per μm at 4.08 eV, and at 4.32 eV all of them do, a spread of 0.24 eV. The first polarisation lies along b and the last at 24° from a, 90° apart.", "Up to 11 eV, the mean ε₂, smoothed by 0.1 eV, has peaks of 2.9 at 4.7 eV, 2.1 at 5.5 eV, 2.7 at 6.9 eV and 3.5 at 8.7 eV.", "Spin–orbit coupling, which is left out, narrows the least direct gap by 0.06 eV, and may move the onsets by as much."]}, "run_times": {"this_property": ["HSE06 single point with band energies (12 atoms, 10 k-points, bands at 5 k-points): 14 s on 16 vCPUs (AMD EPYC).", "r²SCAN+rVV10 single point with independent-particle optics (12 atoms, 36 k-points, 161 bands, k·p interpolation between the k-points): 2.3 min on 4 vCPUs (Intel Xeon).", "r²SCAN+rVV10 single point with independent-particle optics (12 atoms, 36 k-points, 1 k-point for the optics, 43 empty bands): 83 s on 4 vCPUs (Intel Xeon).", "Together these used 18 vCPU-minutes."]}}